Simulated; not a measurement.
{"formula": "In2SnO5", "space_group": "Cmcm", "property": "Seebeck coefficient against doping and temperature", "of": {"carriers": "holes"}, "method": {"name": "Boltzmann equation at a constant relaxation time, on r²SCAN's bands with spin–orbit coupling", "program": "The DFT code and BoltzTraP2 26.3.1", "known_error": "In our only tests with gaps over 1 eV in r²SCAN, on three oxides and TiCoSb, whose gaps reach 2.2 eV, it fell short of all 14 measured coefficients, typically by a third. Our checks add no k-points between the lines that a note describes, so a value can occasionally be off by several times what they show, above all where many bands cross near an edge, as in a supercell."}, "notes": ["Each mass is that of one parabolic band with as many holes and the same conductivity or Seebeck coefficient.", "The values without an axis are for grains of all orientations side by side.", "While one sign of carrier conducts, the coefficient depends on how the relaxation time changes with energy, and not on its length. The second set of values has scattering in proportion to the density of states, which in doped crystals missed measurements by more, nearly always falling short, and sometimes had the wrong sign.", "Doping only moves the Fermi level in the static crystal's bands, which is crude at 10²¹ per cm³. Phonon drag and polarons are left out, and whether the crystal can be so doped or so heated isn't calculated.", "The remaining notes are on the crystal's structure and ground state.", "The gap of an oxide of Zn, Cd, In or tetravalent Sn in r²SCAN is often half the real one."], "caution": "Some of these results are doubtful; see the notes after them.", "values": {"net_doping_per_cm3": [1e+18, 1e+19, 1e+20, 1e+21], "seebeck_coefficient_microvolt_per_K": {"300 K": [706, 508, 314, 144], "600 K": [799, 601, 403, 210], "900 K": [841, 642, 444, 248]}, "seebeck_coefficient_with_scattering_by_density_of_states_microvolt_per_K": {"300 K": [612, 414, 221, 73], "600 K": [728, 529, 333, 149], "900 K": [784, 587, 389, 196]}, "seebeck_coefficient_by_axis_microvolt_per_K": {"a": {"300 K": [658, 460, 267, 104], "600 K": [795, 597, 400, 222], "900 K": [876, 678, 480, 291]}, "b": {"300 K": [767, 569, 373, 181], "600 K": [830, 632, 433, 235], "900 K": [862, 663, 465, 266]}, "c": {"300 K": [706, 508, 314, 142], "600 K": [794, 595, 398, 204], "900 K": [831, 633, 435, 237]}}, "conductivity_over_relaxation_time_1e18_per_ohm_m_s": {"300 K": [0.015, 0.15, 1.5, 12], "600 K": [0.01, 0.1, 0.99, 9.0], "900 K": [0.0073, 0.073, 0.72, 6.8]}, "conductivity_over_relaxation_time_by_axis_1e18_per_ohm_m_s": {"a": {"300 K": [0.0058, 0.058, 0.54, 3.3], "600 K": [0.0029, 0.029, 0.29, 2.5], "900 K": [0.0023, 0.023, 0.23, 2.2]}, "b": {"300 K": [0.0044, 0.044, 0.45, 4.8], "600 K": [0.0042, 0.042, 0.42, 4.1], "900 K": [0.0034, 0.034, 0.34, 3.3]}, "c": {"300 K": [0.035, 0.35, 3.5, 29], "600 K": [0.023, 0.23, 2.3, 21], "900 K": [0.016, 0.16, 1.6, 15]}}, "fermi_level_below_the_valence_band_top_eV": {"300 K": [-0.14, -0.08, -0.02, 0.05], "600 K": [-0.36, -0.24, -0.12, 0.01], "900 K": [-0.6, -0.42, -0.25, -0.06]}, "conductivity_mass_in_electron_masses": {"300 K": [1.8, 1.9, 1.9, 2.3], "600 K": [2.8, 2.8, 2.9, 3.1], "900 K": [3.9, 3.9, 3.9, 4.1]}, "seebeck_mass_in_electron_masses": {"300 K": [5.2, 5.2, 5.3, 5.8], "600 K": [5.3, 5.3, 5.3, 5.3], "900 K": [4.9, 4.9, 4.9, 4.8]}, "highest_power_factor_over_relaxation_time_1e10_W_per_m_K2_s": {"300 K": 26, "600 K": 40, "900 K": 42}, "doping_at_that_power_factor_per_cm3": {"300 K": 8e+20, "600 K": 1e+21, "900 K": 1e+21}, "seebeck_coefficient_at_that_power_factor_microvolt_per_K": {"300 K": 160, "600 K": 210, "900 K": 248}, "gap_of_these_bands_eV": 1.99}, "structure": {"cell": {"a": 4.019, "b": 10.726, "c": 10.5}, "sites": [["Sn", "4c", 0, 0.182, 0.25], ["In", "8f", 0, 0.1379, 0.5668], ["O", "4c", 0, 0.7451, 0.25], ["O", "8f", 0, 0.0503, 0.1158], ["O", "8f", 0, 0.2995, 0.0866]], "relaxed_in": "r²SCAN", "starting_structure": "a guess, made by putting other elements into a known structure and scaling its cell"}, "ground_state": {"method": "r²SCAN", "program": "dft", "energy_above_hull_meV_per_atom": 58, "magnetic_order": "none"}, "notes_on_the_results": {"notes": ["The bands have a gap of 1.99 eV, against a gap of 1.99 eV without spin–orbit coupling.", "Within 0.3 eV of their top, the valence bands have maxima at a point near k = (0.43, 0.99, 0) (2 valleys), at a point near k = (0.24, 0.07, 0) (one valley, 0.06 eV lower), at a point near k = (0.46, 0, 0) (2 valleys, 0.13 eV lower), at a point near k = (0.19, 0.48, 0) (2 valleys, 0.16 eV lower) and further off at other points. Here k is in the reciprocal axes of the conventional cell. Valleys with a barrier of under 15 meV between them count as one. Where two bands cross, the interpolation can make the crossing look like a valley.", "The sums count the calculated bands' states within 1.2 eV of the band edges, with BoltzTraP2's limit on the Fermi function's argument (fd._FD_XMAX) set to 60. For the second set, our script finds the mean squared velocity at each energy in bins of 0.005 meV, on up to eight randomly shifted k-meshes.", "BoltzTraP2 interpolated the bands from 923 k-points that symmetry leaves distinct, and misses further points near the edges by about 1 meV. The crystal's lattice planes lie up to 10.5 Å apart, so each k-point near a band edge was put on a line of 12 across the zone, at right angles to those planes. As a check, the sums were repeated with lines of half as many, and with a Fourier series that is smoother from one line to the next, each time with other random shifts. That changes the given tables of Seebeck coefficients and conductivities by 2% or less, with a coefficient's size taken as at least 86 μV/K and at most 500.", "The highest power factor is sought among the dopings of 10¹⁷ to 10²¹ per cm³ that give the coefficient the carriers' own sign, and leave the Fermi level within 0.5 eV of the gap. At 600 and 900 K it is still rising at one of those limits."]}, "run_times": {"this_property": ["r²SCAN+SOC single point with band energies, 3 runs (16 atoms, 48 k-points): from 15 s (bands at 40 k-points) to 53 s (bands at 174 k-points) on 16 vCPUs (AMD EPYC), summing to 2.0 min.", "r²SCAN+SOC single point with band energies, 3 runs (16 atoms, 48 k-points): from 65 s (bands at 196 k-points) to 3.2 min (bands at 195 k-points) on 16 vCPUs (Intel Xeon), summing to 5.8 min.", "BoltzTraP2, band interpolation and Boltzmann transport, 3 runs (16 atoms, 16 bands): from 14 s (790 irreducible k-points) to 29 s (923 irreducible k-points) on 4 vCPUs (AMD EPYC), summing to 58 s.", "BoltzTraP2, band interpolation and search for valleys (16 atoms, 16 bands, 342 irreducible k-points): 3 s on 4 vCPUs (AMD EPYC).", "Together these used 2.1 vCPU-hours."]}}